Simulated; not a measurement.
{"formula": "Cs2Gd2Se3S", "space_group": "P3m1", "property": "magnetic ground state among collinear orders", "method": {"name": "r²SCAN+rVV10", "program": "dft", "known_error": "On compounds whose moments are Gd's in our tests, it told rightly whether a magnet has a net moment or is an antiferromagnet in 74 of 88, and gave a net moment to 14 of the 68 antiferromagnets. Its competing phases and elements may have used any of our builds. Put on one zero, their energies agreed within 0.13 meV per atom in nine of ten, but about one magnetic run in fifty ended in another state."}, "notes": ["The moments are spins alone, and a site's is that within a sphere whose radius is about 0.4 of its atom's shortest bond.", "A label such as Gd1 counts that element's sites, in the structure's order.", "The gap in r²SCAN+rVV10 is typically 20 to 30% too narrow, by our tests.", "The nearest spins form triangles, whose three spins can't all be opposed. So a non-collinear order, which this search leaves out, may be lower."], "caution": "Some of these results are doubtful; see the notes after them.", "structure": {"cell": {"a": 4.215, "c": 16.47}, "sites": [["Cs", "1a", 0, 0, 0], ["Cs", "1b", "1/3", "2/3", 0.4928], ["Gd", "1c", "2/3", "1/3", 0.239], ["Gd", "1c", "2/3", "1/3", 0.7466], ["Se", "1a", 0, 0, 0.3358], ["Se", "1a", 0, 0, 0.6507], ["Se", "1b", "1/3", "2/3", 0.8429], ["S", "1b", "1/3", "2/3", 0.1527]], "relaxed_in": "r²SCAN+rVV10", "starting_structure": "a calculated one from the Open Quantum Materials Database"}, "values": {"magnetic_order": "antiferromagnetic", "kind_of_order_is_decided_in_this_method": true, "net_moment_μB_per_formula_unit": 0.0, "site_moments_μB": {"Gd1": [6.98, -6.98], "Gd2": [6.99, -6.99]}, "list_of_orders": [{"order": "the ground state's order (spins opposed in 2/3 of the Gd1–Gd1 pairs at 4.21 Å, 2/3 of the Gd2–Gd2 pairs at 4.21 Å, all of the Gd1–Gd2 pairs at 8.11 Å and all at 8.36 Å)", "energy_meV_per_magnetic_atom": -2.0}, {"order": "spins opposed in 2/3 of the Gd1–Gd1 pairs at 4.21 Å, 2/3 of the Gd2–Gd2 pairs at 4.21 Å, none of the Gd1–Gd2 pairs at 8.11 Å and all at 8.36 Å", "energy_meV_per_magnetic_atom": -1.9}, {"order": "spins opposed in 2/3 of the Gd1–Gd1 pairs at 4.21 Å, 2/3 of the Gd2–Gd2 pairs at 4.21 Å, none of the Gd1–Gd2 pairs at 8.11 Å and none at 8.36 Å", "energy_meV_per_magnetic_atom": -1.9}, {"order": "parallel spins", "energy_meV_per_magnetic_atom": 0}]}, "ground_state": {"method": "r²SCAN+rVV10", "program": "dft", "energy_above_hull_meV_per_atom": 3}, "notes_on_the_results": {"notes": ["By their coarse meshes of k-points, the list's energies can be several meV off.", "Spins are opposed in 2/3 of the Gd1–Gd1 pairs at 4.21 Å and in 2/3 of the Gd2–Gd2 pairs at 4.21 Å. The spins form alternating (012) layers, 3.3 Å apart.", "This is the lowest state found from ten collinear starts. The list's distances and energies, per Gd, are from rougher runs with fewer k-points, on the structure relaxed from parallel spins. With the full k-points, and relaxed only where that promised a gain, this state lies 1.8 meV per Gd below parallel spins. Relaxing this order promised next to no gain, so its structure is the one to which the parallel start relaxed. The list leaves out further states, from −1.9 up."]}}